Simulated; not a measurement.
{"formula": "La6Ir2PtAu3", "space_group": "C2/m", "property": "relaxed structure and formation energy", "method": {"name": "r²SCAN", "program": "our DFT code", "known_error": "On alloys and other crystals with few anions or none in our tests, it missed measured formation enthalpies by 0.05 eV per atom and volumes by 1.5% on average. Its competing phases and elements may have used any of our builds. Put on one zero, their energies agreed within 0.13 meV per atom in nine of ten, but about one magnetic run in fifty ended in another state."}, "notes": ["A learned potential took the relaxation's first steps, and DFT finished it. No distortion of lower symmetry was looked for, except any that an order of spins or orbitals brings, so the crystal may be unstable against one.", "The values with spin–orbit coupling rest on a further run, with no atom moved. All the others leave it out. In our tests on six compounds, our DFT code and VASP differed by 0.01 eV per atom on average in the coupling's effect on the formation energy.", "The hull is built from a list of measured and predicted phases of these elements, in the same method. Most of those were relaxed by a learned potential and then loosely by DFT, which in a few left the potential's cell as it was.", "In our tests the cohesive energies of 22 transition metals missed by 0.4 eV per atom on average, and a compound carries its elements' errors in proportion.", "The states at the Fermi level are averaged over about 0.1 eV.", "A label such as La1 counts that element's sites, in the structure's order.", "The formation energy is relative to double hcp La, fcc Ir, fcc Pt and fcc Au.", "Our list of phases has no other structure of this formula, so none was compared."], "structure": {"cell": {"a": 7.382, "b": 12.774, "c": 7.583, "beta": 108.95}, "sites": [["La", "4i", 0.2695, 0, 0.7813], ["La", "8j", 0.2459, 0.1712, 0.2239], ["Ir", "4g", 0, 0.3325, 0], ["Pt", "2a", 0, 0, 0], ["Au", "2d", 0, 0.5, 0.5], ["Au", "4h", 0, 0.1608, 0.5]], "relaxed_in": "r²SCAN", "before_relaxation": {"source": "a calculated one from the Alexandria database", "space_group": "C2/m", "cell": {"a": 7.403, "b": 12.798, "c": 7.61, "beta": 108.84}, "sites": [["La", "4i", 0.2688, 0, 0.7813], ["La", "8j", 0.2456, 0.1709, 0.2236], ["Ir", "4g", 0, 0.3324, 0], ["Pt", "2a", 0, 0, 0], ["Au", "2d", 0, 0.5, 0.5], ["Au", "4h", 0, 0.1613, 0.5]]}}, "values": {"formation_energy_eV_per_atom": -0.931, "energy_above_hull_meV_per_atom": 29, "cohesive_energy_eV_per_atom": 5.41, "band_gap_eV": 0.0, "states_at_fermi_level_per_eV_per_atom": 0.56, "unenhanced_sommerfeld_coefficient_mJ_per_K2_per_mol_of_atoms": 1.33, "density_g_per_cm3": 9.84, "volume_Å3_per_atom": 28.18, "magnetic_order": "none", "formation_energy_with_spin_orbit_eV_per_atom": -0.902, "band_gap_with_spin_orbit_eV": 0.0, "states_at_fermi_level_with_spin_orbit_per_eV_per_atom": 0.58, "dimensions_of_bonding": 3, "is_polar": false, "nearest_neighbours_Å": {"La–Ir": 2.9, "La–Pt": 2.98, "La–Au": 3.13}, "neighbours": {"La1": "2 Ir at 2.90 Å, 1 Pt at 2.98 Å, 3 Au (1 at 3.13 and 2 at 3.16 Å) and 1 La at 3.91 Å", "La2": "2 Ir at 2.90 and 2.91 Å, 1 Pt at 2.99 Å and 3 Au (1 at 3.15, 1 at 3.18 and 1 at 3.19 Å)", "Ir": "6 La (4 at 2.90 and 2 at 2.91 Å) [octahedron, angles 85 to 93°]", "Pt": "6 La (2 at 2.98 and 4 at 2.99 Å) [octahedron, angles 86 to 94°]", "Au1": "6 La (2 at 3.13 and 4 at 3.18 Å) [octahedron, angles 83 to 97°]", "Au2": "6 La (2 at 3.15, 2 at 3.16 and 2 at 3.19 Å) [octahedron, angles 83 to 99°]"}, "lowest_mixture_of_other_formulas": [{"formula": "La2IrAu", "space_group": "C2/m", "share_of_atoms": 0.667, "formation_energy_eV_per_atom": -0.896, "structure_is_from": "our own calculations"}, {"formula": "La2PtAu", "space_group": "Pmma", "share_of_atoms": 0.333, "formation_energy_eV_per_atom": -1.089, "structure_is_from": "our own calculations"}], "energy_above_that_mixture_meV_per_atom": 29}, "notes_on_the_results": {"notes": ["No lower state came from starting with parallel spins."]}, "run_times": {"relaxation_and_ground_state": ["The learned potential PET-MAD, first guess at the structure, which DFT may not use (12 atoms): 8 s on 4 vCPUs (AMD EPYC).", "Our DFT code, r²SCAN single point, 2 runs (12 atoms): 17 s (3×3×3 k-mesh, spin-polarised) and 18 s (96 k-points, light settings) on 4 vCPUs (AMD EPYC).", "Our DFT code, r²SCAN single point, 3 runs (12 atoms): from 12 s (96 k-points, spin-polarised, light settings) to 19 s (256 k-points) on 16 vCPUs (AMD EPYC), summing to 44 s.", "Our DFT code, r²SCAN relaxation (12 atoms, 5×5×5 k-mesh, 4 steps): 18 s on 16 vCPUs (AMD EPYC).", "Our DFT code, r²SCAN single point with band energies (12 atoms, 135 k-points, bands at 209 k-points): 26 s on 16 vCPUs (AMD EPYC).", "Our DFT code, r²SCAN single point with density of states (12 atoms, 63 k-points, 504-point k-mesh for the density of states): 22 s on 16 vCPUs (AMD EPYC).", "Our DFT code, r²SCAN+SOC single point with density of states (12 atoms, 63 k-points, 504-point k-mesh for the density of states): 1.9 min on 16 vCPUs (AMD EPYC).", "Together these used 63 vCPU-minutes."]}}